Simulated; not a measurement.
{"formula": "CsI", "space_group": "Pm-3m", "property": "phonon spectrum", "method": {"name": "harmonic phonons by finite displacements in r²SCAN+rVV10", "program": "The DFT code for the forces and phonopy 4.13 for the interpolation, with our own scripts for the force constants and sums", "known_error": "In our tests of r²SCAN on insulators without moments, the highest optical frequency at Γ, without any longitudinal shift, was typically 1.3% from the measured one (91 crystals) and the entropy at 298 K 1.2% (62), with nine in ten within about 6 and 4%, but one soft polar mode was 30% too low."}, "notes": ["The force constants are from frozen waves at 14 distinct wavevectors, on a superlattice that is at least 25 Å across.", "The LO–TO splitting is from Born charges and ε∞ found by perturbation theory with r²SCAN.", "The optical frequencies at Γ are without the shift of the longitudinal modes.", "The sums over the modes are given whether or not the crystal survives to each temperature, and leave out anharmonicity and thermal expansion.", "An instability between the calculated wavevectors could be missed, as could a weak one to a uniform strain.", "The Debye temperature is that of a Debye spectrum with the same mean frequency, and can lie far from the usual one, which rests on the sound waves.", "The dispersion's lines are in the reciprocal axes of the conventional cell, and run from Γ up to the wave that doubles the primitive cell. A point with * is interpolated, which is least sure for the lowest branches, and can make a real mode imaginary. At ζ = 0 the longitudinal modes have their shift for that direction.", "The values leave out spin–orbit coupling.", "The remaining notes are on the crystal's structure and ground state.", "The gap of a halide in r²SCAN+rVV10 is typically 25 to 35% too narrow, by our tests.", "With spin–orbit coupling a gap in r²SCAN+rVV10 is usually too narrow, so it needn't be nearer the real one than the gap without."], "caution": "The crystal's structure or ground state is in some doubt; see the notes after the results.", "values": {"has_imaginary_modes": false, "highest_frequency_cm-1": 92, "optical_frequencies_at_gamma_cm-1": [65, 65, 65], "highest_longitudinal_frequency_at_gamma_cm-1": 92, "frequencies_at_zone_boundary_cm-1": {"M": [41, 41, 41, 46, 75, 75], "X": [44, 44, 49, 49, 71, 72], "R": [56, 56, 56, 65, 65, 65]}, "dispersion_cm-1": {"(ζ, 0, 0)": {"ζ = 0": [0, 0, 0, 65, 65, 92], "ζ = 1/8*": [13, 13, 22, 64, 64, 91], "ζ = 1/4": [25, 25, 42, 61, 61, 87], "ζ = 3/8*": [36, 36, 55, 55, 58, 81], "ζ = 1/2": [44, 44, 49, 49, 71, 72]}, "(ζ, ζ, 0)": {"ζ = 0": [0, 0, 0, 65, 65, 92], "ζ = 1/8*": [17, 18, 30, 63, 67, 87], "ζ = 1/4": [31, 32, 55, 56, 70, 72], "ζ = 3/8*": [39, 40, 48, 52, 70, 74], "ζ = 1/2": [41, 41, 41, 46, 75, 75]}, "(ζ, ζ, ζ)": {"ζ = 0": [0, 0, 0, 65, 65, 92], "ζ = 1/8": [22, 22, 36, 66, 66, 83], "ζ = 1/4": [39, 39, 57, 63, 66, 66], "ζ = 3/8": [49, 51, 51, 66, 66, 68], "ζ = 1/2": [56, 56, 56, 65, 65, 65]}}, "density_of_states": {"bin_width_cm-1": 5, "percent_of_modes": [0, 0, 0, 1, 1, 2, 4, 7, 13, 13, 11, 10, 9, 12, 13, 2, 1, 1, 0]}, "mean_frequency_cm-1": 54, "mean_frequency_by_element_cm-1": {"Cs": 51, "I": 57}, "debye_temperature_of_the_mean_frequency_K": 104, "widest_gap_cm-1": 0, "zero_point_energy_meV_per_atom": 10.1, "vibrational_free_energy_meV_per_atom": {"50 K": 7, "100 K": -7, "200 K": -50, "298 K": -106, "600 K": -323, "1000 K": -670}, "vibrational_entropy_J_per_K_mol_atoms": {"50 K": 17.4, "100 K": 32.9, "200 K": 49.6, "298 K": 59.5, "600 K": 76.9, "1000 K": 89.6}, "isochoric_heat_capacity_J_per_K_mol_atoms": {"50 K": 20.3, "100 K": 23.6, "200 K": 24.6, "298 K": 24.8, "600 K": 24.9, "1000 K": 24.9}, "isochoric_specific_heat_at_298_K_J_per_g_K": 0.191, "mean_on_site_force_constant_N_per_m": {"Cs": 22, "I": 26}, "rms_displacement_along_one_axis_at_298_K_Å": {"Cs": 0.169, "I": 0.158}, "rms_displacement_along_one_axis_at_0_K_Å": {"Cs": 0.052, "I": 0.051}}, "measured": ["The measured heat capacity is 26.4 J/(K·mol of atoms), at 298 K (quoted by the CRC Handbook of Chemistry and Physics, 2000).", "The measured standard entropy is 61.55 J/(K·mol of atoms), at 298 K (quoted by the CRC Handbook of Chemistry and Physics, 2000).", "The measured highest zone-centre phonon that isn't an LO mode is 63.7 ± 1.7 cm⁻¹ (quoted by Buongiorno Nardelli et al., arXiv:cond-mat/9408044, 1994).", "A measured heat capacity is at constant pressure, and so tends to lie above one at constant volume. It also includes any share of the spins and of the conduction electrons.", "A measured entropy includes any share of the spins and of the conduction electrons, and what expansion adds, which a value at a fixed volume leaves out.", "A measured frequency includes anharmonicity, which a harmonic one leaves out, and a mode that the measurement doesn't see can lie higher.", "Measured: Debye temperature 116.4 K (CsCl type, 286 K, from elastic constants, Hill average from single-crystal constants, ultrasonic pulse).", "Measured: Debye temperature 125.6 K (from elastic constants, elastic constants at 4.2 K).", "Measured: Debye temperature 127 K (CsCl type, 298 K).", "Measured: heat capacity 51.52 J/(mol K) (CsCl type).", "Measured: heat capacity 52 J/(mol K) (300 K).", "Measured: heat capacity 26.3 J/(K·mol of atoms) (B2, 298.15 K).", "Measured: highest zone-centre phonon 63.71 cm⁻¹ (measured phonon dispersion).", "Measured: standard entropy 123.1 J/(mol K) (298 K).", "Measured: standard entropy 123.1 J/(mol K), or 61.55 J/(K·mol of atoms) (298 K).", "Measured: zone-centre LO phonon 90 cm⁻¹ (CsCl type).", "Measured: zone-centre LO phonon 85 cm⁻¹ (CsCl type, infrared reflectivity oscillator fit)."], "structure": {"cell": {"a": 4.536}, "sites": [["Cs", "1a", 0, 0, 0], ["I", "1b", 0.5, 0.5, 0.5]], "relaxed_in": "r²SCAN+rVV10", "starting_structure": "a measured one from the Crystallography Open Database"}, "ground_state": {"method": "r²SCAN+rVV10", "program": "dft", "energy_above_hull_meV_per_atom": 0, "magnetic_order": "none"}, "notes_on_the_results": {"notes": ["The zone's boundary is listed only where a wave doubles the cell. The softest mode there has 100% of its kinetic energy on Cs. Cs moves furthest.", "The spectrum has no gap wider than 6 cm⁻¹.", "The remaining notes are on the crystal's structure and ground state.", "Only estimates put some other structures of this formula higher, so one may still be lower. They rest partly on stored DFT results in the DFT code's r²SCAN, shifted by a fit to the scale of the DFT code's r²SCAN+rVV10, and partly on a structure that a learned potential relaxed, and DFT didn't."]}, "run_times": {"this_property": ["r²SCAN+rVV10 single point, 12 runs: from 7 s (2 atoms, 128 k-points) to 32 s (8 atoms, 32 k-points) on 4 vCPUs (Intel Xeon), summing to 3.2 min.", "r²SCAN+rVV10 single point, 7 runs (16 atoms, 16 k-points): 8 to 30 s each on 16 vCPUs, summing to 98 s.", "r²SCAN DFPT permittivity and Born charges with their ground state (2 atoms, 5×5×5 k-mesh, further k-points of its own for the field's response): 16 s on 4 vCPUs (Intel Xeon).", "phonopy, phonon spectrum and thermal properties from given force constants (2 atoms): 2 s on 4 vCPUs (Intel Xeon).", "phonopy, phonon density of states from given force constants (2 atoms): 5 s on 4 vCPUs (Intel Xeon).", "phonopy, phonon dispersion from given force constants (2 atoms): 2 s on 4 vCPUs (Intel Xeon).", "Together these used 41 vCPU-minutes."]}}